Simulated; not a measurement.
{"formula": "Zn2GeSe4", "space_group": "I-4", "property": "effective masses", "method": {"name": "r²SCAN without spin–orbit coupling or phonons, as the bare bands' conductivity masses, averaged over each edge's carriers at 300 K", "program": "The DFT code and BoltzTraP2 26.3.1", "known_error": "In our tests against HSE06 with spin–orbit coupling, r²SCAN's mean masses were 8% off for the electrons of 12 semiconductors and 13% off for the holes of nine, which were mostly too light."}, "notes": ["A carrier's mass is the harmonic mean over directions.", "The distance to the next band is the least at one k-point, among the states within 0.1 eV of the edge.", "Spin–orbit coupling splits a degenerate valence top, and can make the holes' density-of-states mass lighter.", "The remaining notes are on the crystal's structure and ground state.", "The gap in r²SCAN is typically 20 to 30% too narrow, by our tests."], "caution": "The crystal's structure or ground state is in some doubt; see the notes after the results.", "values": {"electron_mass_mₑ": 0.19, "electron_masses_by_direction_mₑ": {"in the ab plane": 0.18, "along c": 0.21}, "electron_density_of_states_mass_mₑ": 0.18, "effective_density_of_conduction_states_at_300_K_per_cm3": 1.9e+18, "conduction_bottom_at": "Γ", "distance_to_the_next_conduction_band_eV": 1.24, "hole_mass_mₑ": 0.63, "hole_masses_by_direction_mₑ": {"in the ab plane": 0.57, "along c": 0.77}, "hole_density_of_states_mass_mₑ": 1.8, "effective_density_of_valence_states_at_300_K_per_cm3": 5.9e+19, "valence_top_at": "Γ", "distance_to_the_next_valence_band_eV": 0.0}, "structure": {"cell": {"a": 5.485, "c": 11.12}, "sites": [["Zn", "2a", 0, 0, 0], ["Zn", "2c", 0, 0.5, 0.25], ["Ge", "2b", 0, 0, 0.5], ["Se", "8g", 0.2257, 0.2586, 0.631]], "relaxed_in": "r²SCAN", "starting_structure": "a calculated one from the Alexandria database"}, "ground_state": {"method": "r²SCAN", "program": "dft", "energy_above_hull_meV_per_atom": 16, "magnetic_order": "none"}, "notes_on_the_results": {"notes": ["Two bands meet at the valence top, to within 5 meV.", "The remaining notes are on the crystal's structure and ground state.", "Another structure of this formula, one from the Materials Project in space group I-42m, lies 6 meV per atom below the crystal."]}, "run_times": {"this_property": ["r²SCAN single point with band energies, 2 runs (7 atoms, 75 k-points): 16 s (bands at 67 k-points) and 18 s (bands at 113 k-points) on 4 vCPUs (AMD EPYC).", "r²SCAN single point with band energies, 4 runs (7 atoms, 75 k-points): from 15 s to 18 s (both of those: bands at 320 k-points) on 16 vCPUs (AMD EPYC), summing to 66 s.", "BoltzTraP2, band interpolation and Boltzmann transport (7 atoms, 4 bands, 696 irreducible k-points): 52 s on 4 vCPUs (AMD EPYC).", "Together these used 23 vCPU-minutes."]}}